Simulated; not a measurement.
{"series": "Wet etching of SiF₃–OB(OH)₂, with 3 further water molecules", "what_changes": "the etchant", "about": "These values are gathered from the members' own records, and the series may have further members that aren't given here. A pair of members is compared in the methods that have both. The methods disagree on it if two put it in opposite orders, each by more than any stated margin, and it's otherwise too close to tell if one is within that margin. Signs are counted likewise. A percentage is null where the mean size is within the margin. Agreement between methods doesn't show that they're right.", "quantities": [{"quantity": "the free-energy barrier at 25 °C, in kJ/mol, as the largest rise from the separate reactants, their complex or an intermediate", "methods_and_checks": ["Each cluster is a free molecule, whose name gives the bond that breaks after a dash, or as atoms 1 and 2 of its SMILES, and one step's rate isn't a film's etch rate. The functionals' values are def2-TZVPD single points by PySCF 2.15.1, in SMD water unless another continuum is named, on B3LYP-D4's structures, which a learned potential proposed, and with B3LYP-D4's vibrations. Any CCSD(T) is Psi4 1.11's DLPNO, with MP2's correction to the basis limit and ωB97M-V's solvation. The separate reactants are the cluster alone, and the etchant with its waters, each at 1 mol/L but for water, which is pure. Every method's barrier is along the path whose top is the lowest found by ωB97M-V, though it may start from a minimum beside that path, and every method's highest free energy is on that same path, which needn't be the lowest by the other methods. These calculations missed their check against measurements. ωB97M-V's barriers are 13 kJ/mol (17%) off on average for molecules in water, and order 49 of 53 clearly different pairs rightly, but its differences are about as far off as the measured ones are large. Against films' etch rates it's 27 kJ/mol (30%) off for Si, Ge and their compounds, and 44 (54%) too low for metals' oxides. It orders only 24 of 35 clear pairs of films rightly, and wrongly makes nitride faster than silica in dilute HF, and Ge slower than Si in H₂O₂.", {"for": ["OH⁻", "H₃O⁺ (hydrolysis)", "water, helped by H₃PO₄"], "about": "Water's own path also runs in such a bath, so a barrier above water's doesn't mean that this etchant slows the step."}, {"for": ["H₃O⁺ (hydrolysis)"], "about": "H₃O⁺ has to stay beside the bond, and one of its own few waters attacks, so its barrier is probably higher than in a bath. "}, {"for": ["HF with H₃O⁺"], "about": "The etchant's parts start together, and the cost of bringing them together from a dilute bath is left out."}], "members": [{"member": "water", "note": "Associative.", "ωB97M-V": 28.6, "PBE0-D3(BJ)": 31.7, "r²SCAN-D4": 26.9, "LC-ωPBE-D3(BJ)": 30.9, "CCSD(T)": 34.8, "ωB97M-V in C-PCM": 34.5}, {"member": "OH⁻", "note": "Associative.", "ωB97M-V": 64.1, "PBE0-D3(BJ)": 60.8, "r²SCAN-D4": 49.6, "LC-ωPBE-D3(BJ)": 57.0, "CCSD(T)": 78.3, "ωB97M-V in C-PCM": 67.2}, {"member": "H₃O⁺ (hydrolysis)", "note": "Associative.", "PBE0-D3(BJ)": 59.8, "r²SCAN-D4": 54.5, "LC-ωPBE-D3(BJ)": 64.2, "ωB97M-V in C-PCM": 79.3}, {"member": "HF", "note": "Associative.", "ωB97M-V": 29.7, "PBE0-D3(BJ)": 33.2, "r²SCAN-D4": 27.2, "LC-ωPBE-D3(BJ)": 34.1, "CCSD(T)": 38.8, "ωB97M-V in C-PCM": 37.1}, {"member": "F⁻", "note": "Associative.", "ωB97M-V": 38.0, "PBE0-D3(BJ)": 35.3, "r²SCAN-D4": 25.5, "LC-ωPBE-D3(BJ)": 31.3, "CCSD(T)": 51.2, "ωB97M-V in C-PCM": 43.0}, {"member": "HF₂⁻", "note": "Associative. Its record lists a doubt.", "ωB97M-V": 27.7, "PBE0-D3(BJ)": 26.2, "r²SCAN-D4": 22.3, "LC-ωPBE-D3(BJ)": 32.0, "ωB97M-V in C-PCM": 23.5}, {"member": "HF with H₃O⁺", "note": "Associative. Its zero leaves out the coming together of HF and H₃O⁺ from a dilute bath, whose free energy is +21 kJ/mol by ωB97M-V at 1 mol/L, from three waters round each. Its record lists a doubt.", "ωB97M-V": 45.2, "PBE0-D3(BJ)": 50.7, "r²SCAN-D4": 42.2, "LC-ωPBE-D3(BJ)": 52.7, "ωB97M-V in C-PCM": 68.1}, {"member": "H₃PO₄", "note": "Associative. Its record lists a doubt.", "ωB97M-V": 27.8, "PBE0-D3(BJ)": 31.5, "r²SCAN-D4": 26.0, "LC-ωPBE-D3(BJ)": 31.5, "ωB97M-V in C-PCM": 32.9}, {"member": "water, helped by H₃PO₄", "note": "Associative.", "ωB97M-V": 43.1, "PBE0-D3(BJ)": 39.8, "r²SCAN-D4": 38.9, "LC-ωPBE-D3(BJ)": 44.8, "ωB97M-V in C-PCM": 57.7}]}, {"quantity": "the path's highest free energy above the separate reactants at 25 °C, in kJ/mol", "methods_and_checks": ["Each cluster is a free molecule, whose name gives the bond that breaks after a dash, or as atoms 1 and 2 of its SMILES, and one step's rate isn't a film's etch rate. The functionals' values are def2-TZVPD single points by PySCF 2.15.1, in SMD water unless another continuum is named, on B3LYP-D4's structures, which a learned potential proposed, and with B3LYP-D4's vibrations. Any CCSD(T) is Psi4 1.11's DLPNO, with MP2's correction to the basis limit and ωB97M-V's solvation. The separate reactants are the cluster alone, and the etchant with its waters, each at 1 mol/L but for water, which is pure. Every method's barrier is along the path whose top is the lowest found by ωB97M-V, though it may start from a minimum beside that path, and every method's highest free energy is on that same path, which needn't be the lowest by the other methods. These calculations missed their check against measurements. ωB97M-V's barriers are 13 kJ/mol (17%) off on average for molecules in water, and order 49 of 53 clearly different pairs rightly, but its differences are about as far off as the measured ones are large. Against films' etch rates it's 27 kJ/mol (30%) off for Si, Ge and their compounds, and 44 (54%) too low for metals' oxides. It orders only 24 of 35 clear pairs of films rightly, and wrongly makes nitride faster than silica in dilute HF, and Ge slower than Si in H₂O₂.", {"for": ["OH⁻", "H₃O⁺ (hydrolysis)", "water, helped by H₃PO₄"], "about": "Water's own path also runs in such a bath, so a barrier above water's doesn't mean that this etchant slows the step."}, {"for": ["H₃O⁺ (hydrolysis)"], "about": "H₃O⁺ has to stay beside the bond, and one of its own few waters attacks, so its barrier is probably higher than in a bath. "}, {"for": ["HF with H₃O⁺"], "about": "The etchant's parts start together, and the cost of bringing them together from a dilute bath is left out."}], "members": [{"member": "water", "ωB97M-V": 28.6, "PBE0-D3(BJ)": 31.7, "r²SCAN-D4": 26.9, "LC-ωPBE-D3(BJ)": 30.9, "CCSD(T)": 34.8, "ωB97M-V in C-PCM": 34.5}, {"member": "OH⁻", "ωB97M-V": -4.4, "PBE0-D3(BJ)": -0.3, "r²SCAN-D4": -6.6, "LC-ωPBE-D3(BJ)": 3.2, "CCSD(T)": -1.8, "ωB97M-V in C-PCM": -9.2}, {"member": "H₃O⁺ (hydrolysis)", "PBE0-D3(BJ)": 59.8, "r²SCAN-D4": 54.5, "LC-ωPBE-D3(BJ)": 64.2, "ωB97M-V in C-PCM": 79.3}, {"member": "HF", "ωB97M-V": 29.7, "PBE0-D3(BJ)": 33.2, "r²SCAN-D4": 24.2, "LC-ωPBE-D3(BJ)": 34.1, "CCSD(T)": 38.8, "ωB97M-V in C-PCM": 37.1}, {"member": "F⁻", "ωB97M-V": 21.8, "PBE0-D3(BJ)": 20.6, "r²SCAN-D4": 14.6, "LC-ωPBE-D3(BJ)": 26.1, "CCSD(T)": 24.3, "ωB97M-V in C-PCM": 19.3}, {"member": "HF₂⁻", "ωB97M-V": 27.7, "PBE0-D3(BJ)": 26.2, "r²SCAN-D4": 17.3, "LC-ωPBE-D3(BJ)": 32.0, "ωB97M-V in C-PCM": 23.5}, {"member": "HF with H₃O⁺", "ωB97M-V": 45.2, "PBE0-D3(BJ)": 50.7, "r²SCAN-D4": 42.2, "LC-ωPBE-D3(BJ)": 52.7, "ωB97M-V in C-PCM": 68.1}, {"member": "H₃PO₄", "ωB97M-V": 27.8, "PBE0-D3(BJ)": 30.4, "r²SCAN-D4": 23.3, "LC-ωPBE-D3(BJ)": 31.5, "ωB97M-V in C-PCM": 32.0}, {"member": "water, helped by H₃PO₄", "ωB97M-V": 43.1, "PBE0-D3(BJ)": 39.8, "r²SCAN-D4": 34.4, "LC-ωPBE-D3(BJ)": 43.6, "ωB97M-V in C-PCM": 57.7}]}, {"quantity": "the free energy of the whole reaction with the neutral reagent, between separate molecules with no explicit water at 25 °C, in kJ/mol", "methods_and_checks": ["Each cluster is a free molecule, whose name gives the bond that breaks after a dash, or as atoms 1 and 2 of its SMILES, and one step's rate isn't a film's etch rate. The functionals' values are def2-TZVPD single points by PySCF 2.15.1, in SMD water unless another continuum is named, on B3LYP-D4's structures, which a learned potential proposed, and with B3LYP-D4's vibrations. Any CCSD(T) is Psi4 1.11's DLPNO, with MP2's correction to the basis limit and ωB97M-V's solvation. The separate reactants are the cluster alone, and the etchant with its waters, each at 1 mol/L but for water, which is pure.", "Against eight measured equilibria, ωB97M-V's net reactions are 28 kJ/mol (109%) too favourable for the four in which HF replaces a borate's OH, and 6 (47%) off on average for the rest.", {"for": ["HF"], "about": "Against the NBS tables (Wagman et al., J. Phys. Chem. Ref. Data 11, Suppl. 2, 1982), ωB97M-V in SMD hydrates a lone HF 14 kJ/mol (43%) too weakly, and a water 4 kJ/mol (16%) too strongly, which by itself makes the side with HF too high."}], "members": [{"member": "water", "ωB97M-V": -14.6, "PBE0-D3(BJ)": -15.4, "r²SCAN-D4": -15.1, "LC-ωPBE-D3(BJ)": -15.1, "CCSD(T)": -13.5, "ωB97M-V in C-PCM": -14.0}, {"member": "HF", "ωB97M-V": -26.4, "PBE0-D3(BJ)": -26.2, "r²SCAN-D4": -29.8, "LC-ωPBE-D3(BJ)": -24.7, "CCSD(T)": -27.9, "ωB97M-V in C-PCM": -23.2}, {"member": "H₃PO₄", "ωB97M-V": 9.8, "PBE0-D3(BJ)": 8.6, "r²SCAN-D4": 9.8, "LC-ωPBE-D3(BJ)": 7.9, "CCSD(T)": 9.0, "ωB97M-V in C-PCM": 11.2}], "agreement": {"margin": 4.0, "all methods": {"on_each_member's_sign": {"agree": 3, "disagree": 0}, "on_each_pair's_order": {"agree": 3, "disagree": 0}}, "PBE0-D3(BJ) against ωB97M-V": {"on_each_member's_sign": {"agree": 3, "disagree": 0}, "on_each_pair's_order": {"agree": 3, "disagree": 0}, "mean_difference": -0.6, "mean_absolute_difference_as_percent_of_the_mean_size": 4.3, "mean_absolute_difference_in_changes_between_members_as_percent_of_their_mean_size": 3.9}, "r²SCAN-D4 against ωB97M-V": {"on_each_member's_sign": {"agree": 3, "disagree": 0}, "on_each_pair's_order": {"agree": 3, "disagree": 0}, "mean_difference": -1.3, "mean_absolute_difference_as_percent_of_the_mean_size": 7.7, "mean_absolute_difference_in_changes_between_members_as_percent_of_their_mean_size": 9.4}, "LC-ωPBE-D3(BJ) against ωB97M-V": {"on_each_member's_sign": {"agree": 3, "disagree": 0}, "on_each_pair's_order": {"agree": 3, "disagree": 0}, "mean_difference": -0.233, "mean_absolute_difference_as_percent_of_the_mean_size": 8.1, "mean_absolute_difference_in_changes_between_members_as_percent_of_their_mean_size": 9.9}, "CCSD(T) against ωB97M-V": {"on_each_member's_sign": {"agree": 3, "disagree": 0}, "on_each_pair's_order": {"agree": 3, "disagree": 0}, "mean_difference": -0.4, "mean_absolute_difference_as_percent_of_the_mean_size": 6.7, "mean_absolute_difference_in_changes_between_members_as_percent_of_their_mean_size": 7.2}, "ωB97M-V in C-PCM against ωB97M-V": {"on_each_member's_sign": {"agree": 3, "disagree": 0}, "on_each_pair's_order": {"agree": 3, "disagree": 0}, "mean_difference": 1.73, "mean_absolute_difference_as_percent_of_the_mean_size": 10.2, "mean_absolute_difference_in_changes_between_members_as_percent_of_their_mean_size": 7.2}}}]}